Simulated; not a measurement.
{"material": "amorphous As₃₀S₇₀", "family": "infrared chalcogenide glasses", "design": {"base": "S", "second": "As", "second_percent": 30, "third": null, "third_percent": 0, "fourth": null, "fourth_percent": 0}, "nominal_atomic_percent": {"As": 30.0, "S": 70.0}, "method": "One cell of this glass, which learned potentials quenched from the melt and DFT then relaxed. One cell's values scatter about the glass's. The melts were cooled under a load, which was chosen to bring six trial glasses near their measured densities. So fast a quench leaves more disorder than a real glass has, and the composition may really crystallise or unmix. VASP then calculated the cells in r²SCAN+rVV10 at one k-point, without spin. A cell counts as relaxed if no force is over 0.15 eV/Å. A learned potential proposes how the ions follow a strain or a field, and directions in which it slides are pinned. That can leave one cell's modulus a fifth too high. The moduli are Voigt's averages, an upper bound. Neighbours are counted within 0.4 Å of the sum of their covalent radii but not across four-membered rings, and their means are over the atoms. The mean bond length averages each kind of bond's median. The formation energy is from the elements' crystals and molecules, whose runs had their own cutoff and k-meshes, with no correction. The electrons' responses are plain r²SCAN's. The spectrum is of independent electrons on a finer mesh, with the empty bands raised by HSE06's shift. Tauc's line is fitted where α is 100,000 to 400,000 per cm. The index is at 1550 nm, from that spectrum alone. The index leaves out the defects' absorption, below the Tauc gap or under 0.25 eV in r²SCAN. A nearly gapless cell's index can be a fifth from the others'.", "check_against_measurements": {"summary": "Against measurements on chalcogenide films and glasses, this method's mean error, and its root-mean-square error in a change, were: density 3% low and 4% (32 cases, and 1 with no value); Young's modulus 14% low and 20% (32 cases); index 7% high and 11% (18 cases); dielectric constant κ 4% high and 24% (8 cases, and 2 with no value); Tauc gap 22% low and 29% (27 cases). Over amorphous materials of all sorts, they were 1% high and 2% for 50 bond lengths, and 1% high and 13% for 53 coordination numbers. Between like materials the Tauc gap did no better than predicting no change. There were too few cases to judge dielectric constant κ. No formation energy or thermal conductivity was compared.", "properties": {"density": {"bar": "met", "least_change_taken_as_resolved": "10%"}, "Young's modulus": {"bar": "missed, with an error in a change of 20%, against a bar of 13% and 44% for predicting no change", "least_change_taken_as_resolved": "22%"}, "refractive index": {"bar": "missed, with an error in a change of 11%, against a bar of 3.5% and 22% for predicting no change", "least_change_taken_as_resolved": "13%"}, "mean bond length": {"bar": "missed, with an error in a change of 2.7% among films, against a bar of 2% and 22% for predicting no change", "least_change_taken_as_resolved": "4%"}, "mean coordination number": {"bar": "missed, with an error in a change of 13% (15% among films), against a bar of 10% and 69% for predicting no change", "least_change_taken_as_resolved": "17%"}}, "failed": {"Tauc gap, between like materials": "an error in a change of 29%, against a bar of 9% and 24% for predicting no change"}}, "atoms_in_the_cell": {"As": 30, "S": 70}, "density_g_per_cm3": 2.797, "mean_coordination": 2.3, "mean_bond_length_angstrom": 2.235, "formation_energy_ev_per_atom": -0.016, "static_dielectric_constant": 7.807, "refractive_index": 2.373, "tauc_gap_ev": 2.002, "electronic_dielectric_constant": 5.563, "hse06_gap_between_levels_at_gamma_ev": 2.227, "failures": ["It gave no elastic constants. They came out unstable, which this method's noise can cause."], "structure_from_the_learned_potential": {"cubic_cell_side_angstrom": 13.791, "positions_angstrom": {"As": [[2.173, 9.373, 13.739], [3.9, 13.785, 0.805], [12.896, 12.721, 10.418], [0.281, 1.072, 0.797], [1.078, 4.211, 0.866], [12.625, 11.167, 6.397], [2.929, 7.369, 11.539], [1.116, 4.981, 8.023], [10.375, 5.532, 12.655], [5.25, 7.775, 8.657], [8.97, 1.499, 12.002], [10.107, 12.513, 0.512], [8.437, 2.372, 8.743], [4.359, 10.633, 11.535], [12.933, 5.779, 5.013], [9.413, 9.042, 4.472], [5.906, 12.208, 8.977], [4.925, 6.382, 2.94], [4.742, 0.416, 11.607], [3.928, 2.607, 8.946], [3.45, 3.473, 5.795], [9.006, 11.879, 11.274], [6.068, 11.867, 5.425], [7.435, 4.699, 1.385], [0.92, 0.795, 8.588], [5.467, 1.537, 3.649], [10.646, 5.907, 2.334], [2.481, 9.216, 7.299], [12.981, 5.078, 10.885], [11.376, 0.4, 7.472]], "S": [[11.311, 7.96, 7.06], [13.095, 3.011, 0.106], [9.998, 8.039, 2.493], [8.843, 4.369, 7.693], [12.907, 5.856, 2.796], [13.441, 6.283, 12.9], [9.914, 2.607, 1.777], [2.106, 7.841, 3.682], [11.238, 10.793, 13.288], [6.571, 13.35, 3.776], [3.983, 11.284, 4.596], [11.012, 12.708, 9.14], [2.843, 10.865, 1.538], [13.249, 3.586, 5.483], [7.567, 10.736, 8.464], [7.786, 13.753, 10.765], [0.734, 8.255, 6.34], [3.25, 6.97, 9.305], [7.886, 2.446, 1.558], [4.141, 10.784, 9.27], [5.223, 4.449, 1.815], [10.969, 5.966, 10.522], [13.204, 11.244, 13.511], [9.815, 4.894, 4.23], [10.119, 2.446, 10.283], [5.484, 13.281, 7.061], [1.622, 6.227, 5.098], [3.127, 0.491, 9.08], [6.445, 9.262, 2.775], [2.87, 6.965, 2.042], [4.641, 11.592, 0.869], [10.385, 2.956, 3.735], [2.726, 0.202, 12.668], [3.687, 5.515, 12.664], [1.852, 3.432, 9.524], [4.336, 8.074, 6.541], [10.778, 0.294, 12.741], [0.083, 9.589, 0.792], [7.656, 10.205, 10.46], [0.691, 12.309, 8.849], [1.938, 2.268, 1.756], [3.588, 1.401, 4.991], [8.416, 6.633, 12.666], [5.6, 4.241, 5.488], [13.685, 12.669, 3.168], [2.467, 4.562, 4.015], [11.697, 7.265, 13.359], [7.169, 8.606, 4.566], [4.971, 2.595, 10.955], [6.28, 7.608, 1.565], [0.172, 6.473, 9.432], [2.61, 11.254, 6.064], [6.707, 2.551, 5.261], [13.538, 1.104, 10.508], [12.851, 0.683, 2.73], [5.933, 5.548, 8.898], [12.952, 3.864, 7.497], [12.631, 9.985, 4.401], [9.5, 7.561, 6.173], [4.891, 8.42, 11.952], [2.076, 4.242, 12.568], [7.253, 4.959, 12.896], [9.229, 1.034, 7.1], [2.1, 10.568, 11.808], [5.749, 0.829, 13.617], [7.978, 5.556, 9.129], [12.038, 11.354, 3.029], [8.251, 11.601, 13.41], [11.244, 9.856, 7.788], [11.145, 12.769, 5.722]]}}, "structure_relaxed_by_dft": {"cubic_cell_side_angstrom": 13.867, "positions_angstrom": {"As": [[2.308, 9.34, 13.757], [3.909, 13.753, 0.698], [13.007, 12.757, 10.515], [0.3, 1.049, 0.789], [1.093, 4.191, 0.73], [12.62, 11.469, 6.554], [3.034, 7.388, 11.466], [1.09, 5.106, 8.103], [10.418, 5.599, 12.688], [5.362, 7.72, 8.614], [9.182, 1.484, 12.063], [10.301, 12.462, 0.514], [8.534, 2.458, 8.876], [4.485, 10.659, 11.512], [12.908, 5.81, 4.943], [9.398, 9.015, 4.553], [6.009, 12.272, 8.965], [4.759, 6.576, 2.794], [4.785, 0.53, 11.615], [3.846, 2.7, 8.979], [3.068, 3.312, 5.741], [9.173, 11.958, 11.349], [5.859, 11.846, 5.323], [7.336, 4.893, 1.359], [1.015, 0.56, 8.593], [5.371, 1.553, 3.818], [10.668, 5.94, 2.365], [2.504, 9.14, 7.399], [13.127, 5.177, 11.024], [11.312, 0.495, 7.495]], "S": [[11.518, 8.125, 7.05], [13.211, 2.96, 13.831], [10.47, 8.15, 2.751], [9.063, 4.356, 7.716], [12.897, 5.526, 2.746], [13.535, 6.311, 13.075], [9.801, 2.728, 1.813], [1.932, 7.773, 3.752], [11.446, 10.788, 13.357], [6.37, 13.398, 3.737], [3.658, 11.451, 4.679], [11.167, 12.782, 9.149], [3.098, 10.766, 1.496], [13.074, 3.687, 5.718], [7.743, 10.864, 8.484], [7.913, 13.841, 10.922], [0.774, 8.213, 6.426], [3.464, 6.717, 9.297], [7.771, 2.645, 1.599], [4.277, 10.824, 9.24], [5.14, 4.588, 1.762], [11.118, 6.08, 10.599], [13.402, 11.303, 13.693], [9.76, 4.992, 4.262], [10.316, 2.422, 10.303], [5.534, 13.26, 7.02], [1.519, 6.106, 5.046], [3.216, 0.517, 9.195], [6.368, 9.281, 3.039], [2.623, 6.968, 2.021], [4.794, 11.581, 0.709], [10.252, 3.036, 3.789], [2.776, 0.13, 12.603], [3.695, 5.617, 12.755], [1.685, 3.363, 9.462], [4.37, 8.105, 6.524], [10.963, 0.214, 12.808], [0.217, 9.614, 0.811], [7.831, 10.305, 10.456], [0.851, 12.204, 9.121], [2.062, 2.252, 1.546], [3.362, 1.26, 4.99], [8.484, 6.757, 12.74], [5.226, 4.177, 5.475], [0.076, 12.945, 3.266], [2.243, 4.459, 3.897], [11.782, 7.261, 13.527], [7.262, 8.24, 4.549], [4.896, 2.744, 10.988], [6.081, 7.931, 1.501], [0.322, 6.584, 9.631], [2.591, 11.308, 6.367], [6.423, 2.551, 5.575], [13.699, 1.049, 10.472], [13.031, 0.824, 2.794], [6.212, 5.574, 8.892], [12.842, 4.295, 7.664], [12.878, 10.245, 4.598], [9.639, 7.675, 6.354], [5.002, 8.426, 11.865], [2.125, 4.313, 12.524], [7.227, 5.158, 12.936], [9.11, 0.96, 7.28], [2.229, 10.626, 11.893], [5.714, 0.92, 13.683], [8.251, 5.651, 9.09], [12.374, 11.516, 3.117], [8.427, 11.602, 13.488], [11.41, 9.96, 7.912], [11.066, 12.922, 5.748]]}}, "run_times": ["melt and quench on a learned NEP in LAMMPS, and an anneal on PET-MAD-S 1.6, 6 runs (100 atoms): 1,363 to 1,432 s each on 4 vCPUs (AMD EPYC).", "r²SCAN+rVV10 relaxation in VASP, 6 runs (100 atoms): 926 to 1,397 s each on 16 vCPUs (AMD EPYC).", "r²SCAN response to a field in VASP, 4 runs (100 atoms): 1,311 to 2,222 s each on 16 vCPUs (AMD EPYC, Intel Xeon).", "r²SCAN+rVV10 force constants in VASP, 4 runs (100 atoms): 555 to 1,522 s each on 16 vCPUs (AMD EPYC, Intel Xeon).", "r²SCAN+rVV10 elastic constants in VASP, 5 runs (100 atoms): 840 to 1,565 s each on 16 vCPUs (AMD EPYC, Intel Xeon).", "HSE06 levels in VASP, 4 runs (100 atoms): 151 to 201 s each on 16 vCPUs (AMD EPYC, Intel Xeon).", "r²SCAN optical spectrum in VASP, 4 runs (100 atoms): 553 to 643 s each on 16 vCPUs (AMD EPYC).", "r²SCAN+rVV10 elastic constants in VASP, with no result: 829 s on 16 vCPUs (Intel Xeon)."]}